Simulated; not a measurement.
{"fragment": "Al(N(CH3)2)2", "formula": "AlC4H12N2", "face": "RuAl(100)", "about": "Part of a network of reactions for the thermal atomic layer deposition of RuAl on itself. The slab was cut from the crystal at rev-vdW-DF2's lattice (a = 2.993 Å), and is 8.8 Å thick, with its lowest 57% of atoms held and Al outermost. In rev-vdW-DF2 it had the lowest surface energy of 8 endings of 5 low-index faces that aren't polar, each in its smallest cell, at chemical potentials midway between those of the film's equilibria with its two neighbouring solids. In rev-vdW-DF2's tests of this slab with Cl, CO and an adatom, a finer k-mesh than the energies' moved an energy of adsorption by up to 0.02 eV (0.9%), a wider cell (where the site was the same) by 0.02 eV (0.9%), and more held layers by 0.02 eV (1.2%), where the percentages are of those energies' mean size.", "method": "Plane-wave PAW DFT. rev-vdW-DF2 made the structures and vibrations, from starts that learned potentials proposed, and r²SCAN+rVV10, optB88-vdW and RPBE are single points on those structures. optB88-vdW is close kin to rev-vdW-DF2, so their agreement shows little, and RPBE has no dispersion, so it binds large fragments too weakly. A star marks what is adsorbed. Each fragment is alone in its cell on a clean face, where a film that grows is crowded and rough. Energies are electronic, with no zero-point energy unless they say so. The slab is Al48Ru36, with its lowest 48 atoms held, in a cell of 1.07 nm² by 25 Å, with a dipole correction. Its k-mesh is 2×2 shifted for structures and 3×3 for energies, which are extrapolated from a Gaussian smearing of 0.2 eV. Each energy had a search for lower electronic states. rev-vdW-DF2's also tested for a magnet, and the other methods have spin only where it found one. Free molecules and solids were relaxed in rev-vdW-DF2 too, in cells and meshes of their own, and each method has one cutoff for them and the slab. Atoms count as bonded within 1.22 times the sum of their covalent radii plus 0.1 Å, and hollows of different stacking aren't told apart. Wavenumbers are with the slab held still, so by the reduced mass the stretch of a bond to one of its atoms is too low, by up to about half where that atom is much the lighter.", "search": "The learned potential PET-MAD relaxed 112 starts, which were made by docking it at random sites. It then tried 96 changes to the lowest. Another learned potential relaxed 144 more starts. DFT relaxed 2 of the proposed structures.", "known_errors": ["Against 9 binding energies of H, O and small molecules on Ru, Rh and Ir, derived from measurements, the mean absolute error was 0.33 eV (29% of the mean size) in rev-vdW-DF2, 0.49 (43%) in r²SCAN+rVV10, 0.33 (29%) in optB88-vdW and 0.29 (25%) in RPBE. In rev-vdW-DF2, all of them were too strong. RPBE's error is mostly that of NH₃ and two alkanes, which it binds too weakly or not at all. In rev-vdW-DF2, 7 differences between them of over 0.2 eV (0.61 on average) were 25% off, and 100% had the right sign. So rev-vdW-DF2 missed our pass mark (0.2 eV and 25%, with differences under 50% off and 85% right in sign). Trends between faces are barely tested. No measured case had a halogen, a precursor or a large ligand, or was on Mo or a compound.", "In all 26 whole reactions that were checked against tabulated enthalpies (of metal halides, carbonyls and RuO₄), all four methods put the way from the gaseous precursor to the film too far uphill, by a mean 1.6 to 1.9 eV a molecule (47% to 57% of the mean size). Their spread doesn't show this error, and how it's shared among the steps is unknown.", "A random 75 early fragments were searched again, about three times as hard and from another seed. In rev-vdW-DF2 that found a state over 0.1 eV lower (3% of a mean formation energy) in 6 of them, by at most 0.8 eV. The larger ones among them had had about 50 to 65 starts on PET-MAD, where later ones have 112."], "first_starts_that_became_something_else_on_PET-MAD": {"Al(N(CH3)2)* + N(CH3)2*": 1}, "formation_energy_eV": {"reaction": "Al(solid) + 4 CH4(g) + 2 NH3(g) → Al(N(CH3)2)2* + 5 H2(g)", "rev-vdW-DF2": 1.48, "r²SCAN+rVV10": 1.97, "optB88-vdW": 1.21, "RPBE": 3.63, "range": "2.42 eV, 117% of their mean size (0.76 eV without RPBE)", "signs": "agree"}, "in_rev-vdW-DF2": {"bonded": "Al to 4 Al and 1 Ru; N to 1 Al (×2)", "bonds_to_the_slab_Å": {"Al1–Al(s)": [2.46, 2.67, 2.67, 3.01], "Al1–Ru(s)": [2.58], "N6–Al(s)": [2.11], "N15–Al(s)": [2.11]}, "own_bonds_Å": {"Al1–N6": 1.95, "C2–N6": 1.47, "N6–C7": 1.48, "Al1–N15": 1.95, "C11–N15": 1.48, "N15–C16": 1.47}, "bader_charge_e": -0.59, "bader_charges_e": {"Al1": 1.3, "C2": 0.3, "N6": -1.49, "C7": 0.29, "C11": 0.29, "N15": -1.49, "C16": 0.3}, "work_function_eV": {"clean": 3.36, "with_it": 2.82}, "d_band_centre_of_the_bonded_atoms_when_clean_eV": -1.24, "largest_move_of_a_slab_atom_Å": 0.29, "wavenumbers_cm-1": "86 89 113 123 128 151 191 198 209 243 247 250 259 261 277 345 376 400 416 502 557 898 899 1020 1021 1073 1074 1099 1100 1132 1133 1205 1206 1378 1379 1402 1405 1409 1413 1429 1431 1433 1434 1446 1449 2869 2871 2877 2878 2918 2921 2928 2929 2967 2969 2998 3000", "poses_and_their_eV_above_it_on_the_structures_mesh": [["Al to 4 Al and 1 Ru; N to 1 Al (×2)", 0.0], ["Al to 4 Al and 1 Ru; N to 1 Al (×2)", 0.29]], "structure_Å": "Al1 0.00 0.00 1.59; C2 -2.07 1.62 2.93; H3 -1.96 1.25 3.97; H4 -2.52 2.63 2.97; H5 -2.76 0.97 2.39; N6 -0.76 1.66 2.25; C7 0.14 2.55 3.02; H8 1.14 2.55 2.56; H9 0.24 2.20 4.06; H10 -0.26 3.58 3.03; C11 1.10 -2.30 3.02; H12 2.03 -1.92 2.56; H13 1.06 -1.94 4.06; H14 1.13 -3.40 3.03; N15 -0.07 -1.83 2.25; C16 -1.29 -2.29 2.93; H17 -2.19 -1.95 2.39; H18 -1.32 -3.40 2.97; H19 -1.33 -1.91 3.97; Ru(s) -0.32 -0.06 -0.97; Al(s) -2.50 -0.50 -0.03; Al(s) -0.83 2.12 0.19; Al(s) 1.96 0.39 0.14; Al(s) 0.04 -2.28 0.19"}, "run_times": ["a search for a fragment's poses with the learned potential PET-MAD (103 atoms): 697 s on 16 vCPUs (AMD EPYC).", "relaxations with a learned potential, and not DFT (103 atoms): 22 s on one shared H100.", "rev-vdW-DF2 relaxation of a slab, 3 runs (84 to 103 atoms): 28 to 162 s each on 16 vCPUs (AMD EPYC).", "rev-vdW-DF2 single point on a slab, with a search for lower electronic states, 3 runs (84 to 103 atoms): 19 to 360 s each on 16 vCPUs (AMD EPYC).", "r²SCAN+rVV10 single point on a slab, with a search for lower electronic states, 2 runs (84 to 103 atoms): 89 to 149 s each on 16 vCPUs (AMD EPYC).", "optB88-vdW single point on a slab, with a search for lower electronic states, 2 runs (84 to 103 atoms): 42 to 70 s each on 16 vCPUs (AMD EPYC).", "RPBE single point on a slab, with a search for lower electronic states, 2 runs (84 to 103 atoms): 21 to 48 s each on 16 vCPUs (AMD EPYC).", "rev-vdW-DF2 force constants of an adsorbate by finite differences in the DFT code, 4 runs (103 atoms): 415 to 536 s each on 16 vCPUs (AMD EPYC)."]}